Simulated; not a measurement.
{"formula": "Ba2ZrO4", "space_group": "I4/mmm", "property": "Seebeck coefficient against doping and temperature", "of": {"carriers": "holes"}, "method": {"name": "Boltzmann equation at a constant relaxation time, on r²SCAN's bands with spin–orbit coupling", "program": "The DFT code and BoltzTraP2 26.3.1", "known_error": "In our only tests with gaps over 1 eV in r²SCAN, on three oxides and TiCoSb, whose gaps reach 2.2 eV, it fell short of all 14 measured coefficients, typically by a third."}, "notes": ["BoltzTraP2 interpolated the bands from 226 k-points that symmetry leaves distinct, and misses further points near the edges by about 1 meV.", "Each mass is that of one parabolic band with as many holes and the same conductivity or Seebeck coefficient.", "The values without an axis are for grains of all orientations side by side.", "While one sign of carrier conducts, the coefficient depends on how the relaxation time changes with energy, and not on its length. The second set of values has scattering in proportion to the density of states, which in doped crystals missed measurements by more, nearly always falling short, and sometimes had the wrong sign.", "Doping only moves the Fermi level in the static crystal's bands, which is crude at 10²¹ per cm³. Phonon drag and polarons are left out, and whether the crystal can be so doped or so heated isn't calculated.", "The remaining notes are on the crystal's structure and ground state.", "The gap in r²SCAN is typically 20 to 30% too narrow, by our tests."], "caution": "Some of these results are doubtful; see the notes after them.", "structure": {"cell": {"a": 4.196, "c": 13.475}, "sites": [["Ba", "4e", 0, 0, 0.3526], ["Zr", "2a", 0, 0, 0], ["O", "4c", 0, 0.5, 0], ["O", "4e", 0, 0, 0.1572]], "relaxed_in": "r²SCAN", "starting_structure": "a calculated one from the Materials Project"}, "values": {"net_doping_per_cm3": [1e+18, 1e+19, 1e+20, 1e+21], "seebeck_coefficient_microvolt_per_K": {"300 K": [708, 510, 314, 136], "600 K": [789, 591, 393, 200], "900 K": [833, 635, 437, 241]}, "seebeck_coefficient_with_scattering_by_density_of_states_microvolt_per_K": {"300 K": [647, 449, 255, 89], "600 K": [736, 538, 340, 150], "900 K": [785, 586, 388, 194]}, "seebeck_coefficient_by_axis_microvolt_per_K": {"a": {"300 K": [692, 494, 298, 122], "600 K": [782, 584, 387, 197], "900 K": [850, 652, 454, 263]}, "c": {"300 K": [716, 518, 322, 142], "600 K": [792, 594, 396, 201], "900 K": [826, 628, 429, 231]}}, "conductivity_over_relaxation_time_1e18_per_ohm_m_s": {"300 K": [0.014, 0.14, 1.4, 13], "600 K": [0.011, 0.11, 1.1, 9.9], "900 K": [0.0081, 0.081, 0.81, 7.6]}, "conductivity_over_relaxation_time_by_axis_1e18_per_ohm_m_s": {"a": {"300 K": [0.0071, 0.07, 0.69, 5.7], "600 K": [0.0048, 0.048, 0.47, 4.3], "900 K": [0.0037, 0.037, 0.37, 3.4]}, "c": {"300 K": [0.029, 0.29, 2.8, 27], "600 K": [0.023, 0.23, 2.3, 21], "900 K": [0.017, 0.17, 1.7, 16]}}, "fermi_level_below_the_valence_band_top_eV": {"300 K": [-0.15, -0.09, -0.03, 0.05], "600 K": [-0.36, -0.24, -0.12, 0.01], "900 K": [-0.6, -0.42, -0.24, -0.05]}, "conductivity_mass_in_electron_masses": {"300 K": [2.0, 2.0, 2.0, 2.2], "600 K": [2.6, 2.6, 2.6, 2.8], "900 K": [3.5, 3.5, 3.5, 3.7]}, "seebeck_mass_in_electron_masses": {"300 K": [5.3, 5.3, 5.3, 5.3], "600 K": [4.9, 4.9, 4.9, 4.8], "900 K": [4.6, 4.6, 4.6, 4.5]}, "highest_power_factor_over_relaxation_time_1e10_W_per_m_K2_s": {"300 K": 24, "600 K": 40, "900 K": 44}, "doping_at_that_power_factor_per_cm3": {"300 K": 7e+20, "600 K": 1e+21, "900 K": 1e+21}, "seebeck_coefficient_at_that_power_factor_microvolt_per_K": {"300 K": 157, "600 K": 200, "900 K": 241}, "gap_of_these_bands_eV": 3.61}, "ground_state": {"method": "r²SCAN", "program": "dft", "energy_above_hull_meV_per_atom": 0, "magnetic_order": "none"}, "notes_on_the_results": {"notes": ["The bands have a gap of 3.61 eV, against a gap of 3.62 eV without spin–orbit coupling.", "Within 0.3 eV of their top, the valence bands have maxima at a point near k = (0.27, 0, 0) (4 valleys), at the zone-boundary point k = (0.5, 0.5, 0) (2 valleys, 0.10 eV lower), at the zone-boundary point k = (0, 0, 1) (one valley, 0.19 eV lower), at Γ (one valley, 0.27 eV lower) and further off at other points. Here k is in the reciprocal axes of the conventional cell. Valleys with a barrier of under 15 meV between them count as one.", "The highest power factor is sought among the dopings of 10¹⁷ to 10²¹ per cm³ that give the coefficient the carriers' own sign, and leave the Fermi level within 0.5 eV of the gap. At 600 and 900 K it is still rising at one of those limits."]}, "run_times": {"this_property": ["r²SCAN+SOC single point with band energies, 3 runs (7 atoms, 72 k-points): from 12 s (bands at 68 k-points) to 32 s (bands at 150 k-points) on 16 vCPUs, summing to 58 s.", "BoltzTraP2, band interpolation and Boltzmann transport (7 atoms, 11 bands, 226 irreducible k-points): 7 s on 4 vCPUs (AMD EPYC).", "BoltzTraP2, band interpolation and search for valleys (7 atoms, 11 bands, 226 irreducible k-points): 4 s on 4 vCPUs (AMD EPYC).", "Together these used 16 vCPU-minutes."]}}